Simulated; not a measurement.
{"formula": "LaNiC2", "space_group": "Amm2", "property": "relaxed structure and ground state", "method": {"name": "B3LYP", "program": "dft", "in_general": "The crystal is relaxed with density functional theory in a plane-wave PAW code, using B3LYP, a hybrid functional that was fitted to molecules, with a fifth of exact exchange, with spin. DFT starts from a learned potential's guess (PET-MAD or PET-OMat) where that lies near the starting structure, and from the starting structure too where the guess goes far. A few collinear magnetic orders are tried wherever a moment survives, and the relaxation keeps the starting symmetry unless such an order lowers it. All this is at 0 K, for perfectly ordered crystals, without zero-point energy, spin–orbit coupling, a Hubbard U or long-range dispersion forces. Here r²SCAN relaxes each crystal first and searches its magnetic orders. B3LYP then relaxes it again on a coarser k-mesh, and its energy is corrected to the usual mesh by the change that r²SCAN shows between the two. In HSE06, where we tested it, that leaves an error of about 2 meV per atom in an insulator, and up to 20 in a metal. Where both functionals give a crystal no moments and a gap of over 0.15 eV, and r²SCAN shows that the coarser mesh displaces its structure, that is corrected in the same way.", "caveats": ["Elemental Ni's magnetic order and energy are in doubt, since its d orbitals have several states. In our tests in HSE06, a ferromagnet of lower symmetry lay 0.05 eV per atom below the cubic one that was compared."]}, "notes": ["B3LYP began from r²SCAN's result, and ran on a coarser k-mesh. Its energy is corrected to the usual mesh by the change that r²SCAN shows between the two, which in a metal leaves it uncertain by 5 to 20 meV per atom.", "Elemental Ni's magnetic order and energy are in doubt, since its d orbitals have several states. In our tests in HSE06, a ferromagnet of lower symmetry lay 0.05 eV per atom below the cubic one that was compared."], "values": {"volume_Å3_per_atom": 14.41, "density_g_per_cm3": 6.38, "formation_energy_eV_per_atom": -0.323, "band_gap_eV": 0.0, "magnetic_order": "none"}, "structure": {"cell": {"a": 4.029, "b": 4.576, "c": 6.253}, "sites": [["La", "2a", 0, 0, 0], ["Ni", "2b", 0.5, 0, 0.3877], ["C", "4e", 0.5, 0.1459, 0.6961]], "relaxed_in": "B3LYP", "starting_structure": "a calculated one from the Materials Project", "before_relaxation": {"space_group": "Amm2", "cell": {"a": 3.997, "b": 4.539, "c": 6.119}, "sites": [["La", "2a", 0, 0, 0], ["Ni", "2b", 0.5, 0, 0.389], ["C", "4e", 0.5, 0.1496, 0.6991]]}}, "notes_on_the_results": {"notes": ["Relaxed LaNiC₂: space group Amm2, 4 atoms in the primitive cell, 14.41 Å³ per atom, 6.38 g/cm³", "Neighbours: La has 8 C (4 at 2.85 and 4 at 2.86 Å), 6 Ni (4 at 3.13 and 2 at 3.15 Å) and 4 La at 3.87 Å. Ni has 4 C (2 at 2.02 and 2 at 2.04 Å) and 6 La (4 at 3.13 and 2 at 3.15 Å). C has 1 C at 1.34 Å, 2 Ni at 2.02 and 2.04 Å and 4 La (2 at 2.85 and 2 at 2.86 Å). The shortest Ni–Ni distance is 3.87 Å.", "Formation energy: −0.323 eV per atom, from double hcp La (space group P6_3/mmc), ferromagnetic fcc Ni (space group Fm-3m) and graphite (space group P6_3/mmc).", "Magnetism: no moments. No lower state with moments came from a search in r²SCAN, or from a start with high spins in B3LYP.", "r²SCAN had relaxed the crystal to 13.91 Å³ per atom.", "Band gap (B3LYP): none, so it is a metal."]}, "run_times": {"this_calculation": ["r²SCAN single point, 11 runs: from 5 s (4 atoms, 576 k-points, light settings) to 19 s (4 atoms, 3,888 k-points) on 4 vCPUs (AMD EPYC), summing to 2.1 min.", "r²SCAN relaxation, 2 runs (4 atoms): 11 s (640 k-points, spin-polarised, 6 steps) and 15 s (4,032 k-points, 5 steps) on 16 vCPUs (AMD EPYC).", "B3LYP single point, 3 runs (4 atoms, 384 k-points): from 54 s to 4.1 min (spin-polarised) on 16 vCPUs (AMD EPYC), summing to 9.1 min.", "B3LYP relaxation (4 atoms, 384 k-points, 9 steps): 5.5 min on 16 vCPUs (AMD EPYC).", "Together these used 4.2 vCPU-hours."]}}